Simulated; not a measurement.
{"formula": "ZrPtGa2", "space_group": "Cmcm", "property": "electric field gradients and quadrupole couplings", "method": {"name": "r²SCAN", "program": "dft", "known_error": "These runs use's own PAW data, which differ from the ground state's."}, "notes": ["The gradients are for atoms at rest. Vzz is the tensor's principal value of largest size. A coupling is the size of eQVzz/h, for the isotope's tabulated quadrupole moment Q (Stone, IAEA, INDC(NDS)-0833, 2021).", "Spin–orbit coupling is left out, which can move the gradients at and beside Pt. In our tests it moved some heavy elements' by next to nothing, and Bi's in Bi₂Se₃ by over half.", "We haven't compared a gradient at Pt with measurement, so the known error doesn't cover it."], "caution": "Some of these results are doubtful; see the notes after them.", "structure": {"cell": {"a": 4.245, "b": 9.88, "c": 6.408}, "sites": [["Zr", "4c", 0, 0.0799, 0.25], ["Pt", "4c", 0, 0.7934, 0.25], ["Ga", "8f", 0, 0.3754, 0.0489]], "relaxed_in": "r²SCAN", "starting_structure": "a calculated one from the Alexandria database"}, "values": {"sites": {"Zr": {"Vzz_1e21_V_per_m2": -4.16, "asymmetry": 0.61, "isotope": "91Zr", "quadrupole_coupling_size_MHz": 17.7, "highest_NQR_line_MHz": 5.0}, "Pt": {"Vzz_1e21_V_per_m2": 15.7, "asymmetry": 0.25, "Vzz_axis": "along c"}, "Ga": {"Vzz_1e21_V_per_m2": 2.8, "asymmetry": 0.44, "isotope": "69Ga", "quadrupole_coupling_size_MHz": 11.6, "highest_NQR_line_MHz": 5.98}}}, "ground_state": {"method": "r²SCAN", "program": "dft", "energy_above_hull_meV_per_atom": 1, "magnetic_order": "none"}, "notes_on_the_results": {"notes": ["By Löwdin's projections in the DFT code, Pt's d orbitals hold 8.92 electrons, and dxy + dx²−y² − (dxz + dyz)/2 − dz² is 0.00, with z along the axis of Vzz. These counts move charge from anions to cations, so they compare only between sites with like neighbours, and to about 0.03 electron. A positive imbalance makes Vzz more positive, but uneven p orbitals, which aren't counted, often outweigh it.", "The gradient at Pt is what is left of large parts that cancel.", "At Zr and Ga, a coarser mesh of k-points may change the gradient by up to a quarter, or by 0.04 × 10²¹ V/m² where it is small."]}, "run_times": {"this_property": ["r²SCAN single point with electric field gradients (8 atoms, 3,000 k-points): 72 s on 4 vCPUs (Intel Xeon).", "r²SCAN single point with electric field gradients on a coarser k-mesh as a check (8 atoms, 1,350 k-points): 86 s on 4 vCPUs (Intel Xeon).", "r²SCAN single point (8 atoms, 648 k-points): 32 s on 4 vCPUs (AMD EPYC).", "Together these used 13 vCPU-minutes."]}}